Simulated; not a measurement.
{"formula": "ThC2", "space_group": "C2/c", "property": "relaxed structure and ground state", "method": {"name": "LDA", "program": "dft", "in_general": "The crystal is relaxed with density functional theory in a plane-wave PAW code, using LDA, the local density approximation, with spin. DFT starts from a learned potential's guess (PET-MAD or PET-OMat) where that lies near the starting structure, and from the starting structure too where the guess goes far. A few collinear magnetic orders are tried wherever a moment survives, and the relaxation keeps the starting symmetry unless such an order lowers it. All this is at 0 K, for perfectly ordered crystals, without zero-point energy, spin–orbit coupling, a Hubbard U or long-range dispersion forces.", "caveats": ["Its PAW files were made for PBE, and in tests two programs' LDA formation energies typically differed by 0.01 eV per atom, and by 0.02 in oxides."]}, "notes": ["Thorium has no stable isotope, so this crystal is radioactive."], "values": {"volume_Å3_per_atom": 14.84, "density_g_per_cm3": 9.55, "formation_energy_eV_per_atom": -0.243, "band_gap_eV": 0.0, "magnetic_order": "none"}, "structure": {"cell": {"a": 6.616, "b": 4.199, "c": 6.603, "beta": 103.91}, "sites": [["Th", "4e", 0, 0.1995, 0.25], ["C", "8f", 0.1987, 0.3705, 0.9479]], "relaxed_in": "LDA", "starting_structure": "a calculated one from the Materials Project", "before_relaxation": {"space_group": "C2/c", "cell": {"a": 6.728, "b": 4.269, "c": 6.728, "beta": 103.74}, "sites": [["Th", "4e", 0, 0.2111, 0.25], ["C", "8f", 0.1994, 0.3677, 0.9469]]}}, "notes_on_the_results": {"notes": ["Relaxed ThC₂: space group C2/c, 6 atoms in the primitive cell, 14.84 Å³ per atom, 9.55 g/cm³", "Neighbours: Th has 10 C at 2.42 to 2.89 Å and 6 Th (2 at 3.70 and 4 at 3.92 Å). C has 1 C at 1.32 Å and 5 Th at 2.42 to 2.89 Å.", "Formation energy: −0.243 eV per atom, from fcc Th (space group Fm-3m) and graphite (space group P6_3/mmc).", "Magnetism: no moments. No lower state came from starting with parallel spins.", "Band gap (LDA): none, so it is a metal. The density of states at the Fermi level, averaged over about 0.1 eV, is 0.38 per eV per atom."]}, "run_times": {"this_calculation": ["LDA single point, 5 runs (6 atoms): from 4 s (405 k-points, light settings) to 8 s (1,014 k-points) on 4 vCPUs (AMD EPYC), summing to 30 s.", "LDA relaxation (6 atoms, 486 k-points, 7 steps): 11 s on 4 vCPUs (AMD EPYC).", "LDA relaxation (6 atoms, 1,014 k-points, 6 steps): 10 s on 16 vCPUs (AMD EPYC).", "LDA single point with band energies (6 atoms, 500 k-points, bands at 649 k-points): 8 s on 16 vCPUs (Intel Xeon).", "Together these used 7.5 vCPU-minutes."]}}